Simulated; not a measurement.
{"formula": "Ca3Au2Al4", "space_group": "C2/m", "property": "electric field gradients and quadrupole couplings", "method": {"name": "r²SCAN", "program": "dft", "known_error": "These runs use's own PAW data, which differ from the ground state's."}, "notes": ["The gradients are for atoms at rest. Vzz is the tensor's principal value of largest size. A coupling is the size of eQVzz/h, for the isotope's tabulated quadrupole moment Q (Stone, IAEA, INDC(NDS)-0833, 2021). A site's number counts its element's sites in the structure's order.", "Spin–orbit coupling is left out, which can move the gradients at and beside Au. In our tests it moved some heavy elements' by next to nothing, and Bi's in Bi₂Se₃ by over half."], "caution": "Some of these results are doubtful; see the notes after them.", "structure": {"cell": {"a": 10.944, "b": 4.462, "c": 8.852, "beta": 106.83}, "sites": [["Ca", "2a", 0, 0, 0], ["Ca", "4i", 0.3785, 0, 0.3084], ["Au", "4i", 0.3344, 0, 0.6784], ["Al", "4i", 0.116, 0, 0.4315], ["Al", "4i", 0.2729, 0, 0.9323]], "relaxed_in": "r²SCAN", "starting_structure": "a calculated one from the Alexandria database"}, "values": {"sites": {"Ca1": {"Vzz_1e21_V_per_m2": -2.18, "asymmetry": 0.47, "isotope": "43Ca", "quadrupole_coupling_size_MHz": 2.15, "highest_NQR_line_MHz": 0.45}, "Ca2": {"Vzz_1e21_V_per_m2": -0.75, "asymmetry": 0.02, "isotope": "43Ca", "quadrupole_coupling_size_MHz": 0.742, "highest_NQR_line_MHz": 0.159}, "Au": {"Vzz_1e21_V_per_m2": 17.6, "asymmetry": 0.9, "Vzz_axis": "towards a neighbouring Al", "isotope": "197Au", "quadrupole_coupling_size_MHz": 232, "highest_NQR_line_MHz": 131}, "Al1": {"Vzz_1e21_V_per_m2": -2.54, "asymmetry": 0.46, "isotope": "27Al", "quadrupole_coupling_size_MHz": 9.01, "highest_NQR_line_MHz": 2.6}, "Al2": {"Vzz_1e21_V_per_m2": 1.52, "asymmetry": 0.5, "isotope": "27Al", "quadrupole_coupling_size_MHz": 5.37, "highest_NQR_line_MHz": 1.54}}}, "ground_state": {"method": "r²SCAN", "program": "dft", "energy_above_hull_meV_per_atom": 76, "magnetic_order": "none"}, "notes_on_the_results": {"notes": ["By Löwdin's projections in the DFT code, Au's d orbitals hold 9.58 electrons, and dxy + dx²−y² − (dxz + dyz)/2 − dz² is −0.03, with z along the axis of Vzz. These counts move charge from anions to cations, so they compare only between sites with like neighbours, and to about 0.03 electron. A positive imbalance makes Vzz more positive, but uneven p orbitals, which aren't counted, often outweigh it.", "The gradient at Au is less sure than the known error says. Those of linear gold(I) were 11 to 38% too small, and those of square-planar gold(III) up to 1.9 mm/s off, most of all where the measured one is near zero.", "At Ca1, Ca2, Al1 and Al2, a coarser mesh of k-points may change the gradient by up to a quarter, or by 0.04 × 10²¹ V/m² where it is small.", "Where the asymmetry is near 1, Vzz's sign and axis say little."]}, "run_times": {"this_property": ["r²SCAN single point with electric field gradients (9 atoms, 1,944 k-points): 2.2 min on 4 vCPUs (Intel Xeon).", "r²SCAN single point with electric field gradients on a coarser k-mesh as a check (9 atoms, 972 k-points): 99 s on 4 vCPUs (Intel Xeon).", "r²SCAN single point (9 atoms, 480 k-points): 12 s on 16 vCPUs (AMD EPYC).", "Together these used 18 vCPU-minutes."]}}